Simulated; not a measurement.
{"material": "ZrO2 with V on 12.5% of the cation sites and compensating vacancies on 3.12% of the cation sites, stress-free", "wanted": "its permittivity, stiffness and piezoelectric constants", "series": ["Fluorite oxides with 4 V on cation sites and 1 cation vacancy, in a cell of 32 formula units, stress-free: the host changes", "ZrO2 with 4 X on cation sites and 1 cation vacancy, in a cell of 32 formula units, stress-free: the element X changes"], "method": "Plane-wave PAW DFT in our DFT code, at 0 K, in a neutral periodic cell of 32 formula units, Zr27V4O64, with a smooth cutoff centred at 570 eV (510 in HSE06). Structures were searched with the learned potential PET-MAD, and relaxed on the forces of r²SCAN+rVV10. The cations are in one fixed quasi-random arrangement. Vacancies and guest anions are on the lowest sites that a search of each stress-free phase found. The search for the tetragonal phase leans against forms in which Hf and Zr lose their eighth bond, so such a form can lie lower. The cell's edges are relaxed and its angles held, but for the monoclinic one. Values in r²SCAN, PBEsol, LDA and HSE06 are each relaxed again in that functional, on its own lattice. Gaps are between the last filled and the first empty level on four k-points that include Γ, after a search for lower electronic states. Optical permittivities and Born charges are by perturbation theory, on k-points that our DFT code refines. The ions' harmonic response, the stiffness and the Berry phases are by finite differences on the k-point (¼, ¼, ¼), and in HSE06 on those four points.", "definitions": "Permittivities are relative and at fixed strain, stiffnesses are at fixed field, and piezoelectric constants are the proper ones. All are those of one domain, with no part from moving walls, hopping defects or a change of phase. Axes 1, 2 and 3 are x, y and z, which lie along or near each cell's a, b and c. In the polar phase a is the long axis, and c points along the polarisation as counted from the fluorite structure. The tetragonal phase has a cell like the fluorite's, and its fourfold axis is that of its largest shift, which is usually a. d33f is along c, with the plane across it clamped. A mean is a third of the trace. The effective polar frequency is that at which one vibration with all the Born charges' strength would give the ions' part of the permittivity. The shifts are means along axis 3, for a field or a strain along it, and linearity is tested only there. Coordinations are Hoppe's effective ones.", "known_errors": ["Mean errors of r²SCAN+rVV10 against measurements at room temperature, with marks that were set beforehand: monoclinic and polar fluorites' static permittivity, 17% on 4 values (mark 25%); bulk yttria-stabilised zirconia's static permittivity, 21% on 4 values (mark 20%) and 44% on 1 change with doping, which misses; doped tetragonal and cubic films' static permittivity, 41% on 6 values (mark 25%), which misses; yttria-stabilised zirconia's optical permittivity, 9% on 1 value (mark 10%).", "For HfO2 and its alloys alone, the sizes were off by these amounts: static permittivity −31 to +145% (8 values).", "For ZrO2 and its alloys alone, the sizes were off by these amounts: static permittivity −11 to +27% (6 values); optical permittivity +9% (1 value).", "Laboratories differ by up to about half on these permittivities. Stiffnesses, piezoelectric constants, strained films and uncompensated vacancies weren't checked against measurements.", "Against denser k-meshes, in one or two doped cells, the semilocal permittivities, stiffnesses and e33 moved by 0.2% at most, and the shears' e by under 2%, but the one k-point splits tetragonal HfO2's two equal principal values by up to 6%.", "In 16 polar cells VASP, along our DFT code's patterns of shifts, differed on average by 2.9% in the ions' part of ε33, 3.7% in e33 and 0.6% in C33.", "In 3 doped hafnias, the standard deviation between two or three quasi-random arrangements was 0 to 2% in the monoclinic phase's mean static permittivity, 1 to 5% in the polar one's, 18 to 39% in the tetragonal one's and 7 to 43% in e33.", "In 5 doped zirconias, the standard deviation between two or three quasi-random arrangements was 0 to 1% in the monoclinic phase's mean static permittivity, 1 to 10% in the polar one's, 2 to 7% in the tetragonal one's and 3 to 32% in e33."], "doubts": ["Some of these results are doubtful; see the notes after them."], "phases": {"polar orthorhombic (Pca2₁)": {"mean_static_permittivity": {"r²SCAN+rVV10": 30.3, "r²SCAN": 30.9, "PBEsol": 31.1, "LDA": 30.1, "HSE06": 33.9}, "static_permittivity_11_22_33": {"r²SCAN+rVV10": [23.2, 30.2, 37.6], "r²SCAN": [23.5, 31.3, 37.8], "PBEsol": [24.3, 31.9, 37.1], "LDA": [23.3, 30.2, 36.7], "HSE06": [22.0, 31.7, 47.9]}, "mean_optical_permittivity": {"r²SCAN+rVV10": 5.26, "r²SCAN": 5.21, "PBEsol": 5.76, "LDA": 5.8, "HSE06": 4.75}, "e33_C_per_m2": {"r²SCAN+rVV10": -1.43, "r²SCAN": -1.37, "PBEsol": -1.42, "LDA": -1.76, "HSE06": -2.15}, "e31_C_per_m2": {"r²SCAN+rVV10": -1.46, "r²SCAN": -1.78, "PBEsol": -1.51, "LDA": -1.49, "HSE06": -1.83}, "e32_C_per_m2": {"r²SCAN+rVV10": -1.87, "r²SCAN": -1.76, "PBEsol": -1.7, "LDA": -2.1, "HSE06": -3.32}, "e15_C_per_m2": {"r²SCAN+rVV10": -0.25, "r²SCAN": -0.32, "PBEsol": -0.23, "LDA": -0.2, "HSE06": -0.32}, "e24_C_per_m2": {"r²SCAN+rVV10": 0.88, "r²SCAN": 0.81, "PBEsol": 0.89, "LDA": 0.93, "HSE06": 0.85}, "d33_pm_per_V": {"r²SCAN+rVV10": -2.1, "r²SCAN": -2.0, "PBEsol": -2.4, "LDA": -3.0, "HSE06": -3.6}, "d31_pm_per_V": {"r²SCAN+rVV10": -3.3, "r²SCAN": -6.0, "PBEsol": -4.0, "LDA": -2.4, "HSE06": -1.4}, "d32_pm_per_V": {"r²SCAN+rVV10": -3.8, "r²SCAN": -3.0, "PBEsol": -3.2, "LDA": -4.4, "HSE06": -12.4}, "d15_pm_per_V": {"r²SCAN+rVV10": -5.2, "r²SCAN": -7.0, "PBEsol": -5.2, "LDA": -4.3, "HSE06": -10.6}, "d24_pm_per_V": {"r²SCAN+rVV10": 13.6, "r²SCAN": 12.7, "PBEsol": 14.6, "LDA": 14.4, "HSE06": 14.0}, "d33f_pm_per_V": {"r²SCAN+rVV10": -4.36, "r²SCAN": -4.3, "PBEsol": -4.63, "LDA": -5.34, "HSE06": -7.54}, "C11_C22_C33_GPa": {"r²SCAN+rVV10": [264, 324, 333], "r²SCAN": [231, 314, 321], "PBEsol": [254, 311, 314], "LDA": [282, 328, 333], "HSE06": [177, 281, 297]}, "C23_C13_C12_GPa": {"r²SCAN+rVV10": [123, 85, 115], "r²SCAN": [116, 69, 100], "PBEsol": [117, 83, 110], "LDA": [123, 96, 123], "HSE06": [89, 36, 75]}, "C44_C55_C66_GPa": {"r²SCAN+rVV10": [65, 49, 78], "r²SCAN": [64, 45, 71], "PBEsol": [62, 46, 75], "LDA": [65, 50, 87], "HSE06": [62, 31, 65]}, "Hill_bulk_and_shear_moduli_GPa": {"r²SCAN+rVV10": [172, 75], "r²SCAN": [155, 71], "PBEsol": [164, 72], "LDA": [179, 77], "HSE06": [123, 62]}, "gap_eV": {"r²SCAN+rVV10": 2.41, "r²SCAN": 2.45, "PBEsol": 2.13, "LDA": 2.07, "HSE06": 3.81}, "lattice_constants_A": {"r²SCAN+rVV10": [5.313, 5.017, 5.08], "r²SCAN": [5.339, 5.028, 5.095], "PBEsol": [5.298, 5.009, 5.07], "LDA": [5.239, 4.973, 5.029], "HSE06": [5.338, 5.016, 5.087]}, "what_explains_them_in_r²SCAN+rVV10": {"volume_per_cation_site_A3": 33.85, "density_g_per_cm3": 5.658, "by_element": {"V": {"coordination": 4.1, "bond_A": 1.785, "bader_charge_e": 2.34, "mean_born_charge_e": 5.28, "shift_against_O_pm_per_MV_per_cm": 0.7, "shift_against_O_pm_per_percent_of_strain": -0.77}, "Zr": {"coordination": 6.3, "bond_A": 2.127, "bader_charge_e": 2.69, "mean_born_charge_e": 5.46, "shift_against_O_pm_per_MV_per_cm": 1.54, "shift_against_O_pm_per_percent_of_strain": -1.1}, "O": {"coordination": 2.9, "bond_A": 2.056, "bader_charge_e": -1.28, "mean_born_charge_e": -2.63}}, "largest_shear_stress_that_the_held_shape_leaves_GPa": 0.6, "anions'_mean_polar_shift_A": 0.202, "vacancies'_and_guest_anions'_sites": [{"what": "cation vacancy", "bonded_sites": ["O", "O", "O", "O", "O", "O", "O"], "nearest_dopant_A": 3.4}], "effective_polar_frequency_per_cm": 280, "ions'_part_of_the_permittivity_33": {"linear": 32.2, "between fields of ±1 MV/cm": 33.1}, "with_the_ions_clamped": {"e33_C_per_m2": 0.53, "C33_GPa": 420}, "ions'_part_of_e33_C_per_m2": {"linear": -1.96, "between strains of ±0.5%": -1.96}}}, "tetragonal (P4₂/nmc)": {"mean_static_permittivity": {"r²SCAN+rVV10": 30.3, "r²SCAN": 31.2, "PBEsol": 32.1, "LDA": 30.5, "HSE06": 30.8}, "static_permittivity's_principal_values": {"r²SCAN+rVV10": [21.0, 32.7, 37.3], "r²SCAN": [21.3, 33.5, 38.7], "PBEsol": [22.4, 34.1, 39.7], "LDA": [21.7, 32.3, 37.5], "HSE06": [21.6, 32.5, 38.4]}, "mean_optical_permittivity": {"r²SCAN+rVV10": 5.21, "r²SCAN": 5.17, "PBEsol": 5.71, "LDA": 5.75, "HSE06": 4.75}, "Hill_bulk_and_shear_moduli_GPa": {"r²SCAN+rVV10": [176, 52]}, "gap_eV": {"r²SCAN+rVV10": 2.41, "r²SCAN": 2.46, "PBEsol": 2.14, "LDA": 2.05, "HSE06": 3.85}, "lattice_constants_A": {"r²SCAN+rVV10": [5.257, 5.068, 5.067], "r²SCAN": [5.281, 5.081, 5.078], "PBEsol": [5.242, 5.059, 5.057], "LDA": [5.18, 5.019, 5.021], "HSE06": [5.269, 5.068, 5.063]}, "share_of_Hf_and_Zr_with_eight_bonds_of_those_that_vacancies_allow": {"r²SCAN+rVV10": 0.44, "r²SCAN": 0.41, "PBEsol": 0.44, "LDA": 0.44, "HSE06": 0.41}, "what_explains_them_in_r²SCAN+rVV10": {"volume_per_cation_site_A3": 33.76, "density_g_per_cm3": 5.674, "by_element": {"V": {"coordination": 4.1, "bond_A": 1.758, "bader_charge_e": 2.32, "mean_born_charge_e": 5.02, "shift_against_O_pm_per_MV_per_cm": 0.67}, "Zr": {"coordination": 6.4, "bond_A": 2.135, "bader_charge_e": 2.69, "mean_born_charge_e": 5.49, "shift_against_O_pm_per_MV_per_cm": 1.23}, "O": {"coordination": 2.7, "bond_A": 2.043, "bader_charge_e": -1.28, "mean_born_charge_e": -2.63}}, "largest_shear_stress_that_the_held_shape_leaves_GPa": 1.2, "anions'_mean_tetragonal_shift_along_a_b_c_A": [0.34, 0.02, 0.05], "vacancies'_and_guest_anions'_sites": [{"what": "cation vacancy", "bonded_sites": ["O", "O", "O", "O", "O", "O", "O", "O"], "nearest_dopant_A": 3.7}], "effective_polar_frequency_per_cm": 279, "ions'_part_of_the_permittivity_33": {"linear": 29.8, "between fields of ±1 MV/cm": 30.0}}}, "monoclinic (P2₁/c)": {"mean_static_permittivity": {"r²SCAN+rVV10": 21.6, "r²SCAN": 22.2, "PBEsol": 22.7, "LDA": 21.3, "HSE06": 21.7}, "static_permittivity's_principal_values": {"r²SCAN+rVV10": [17.7, 22.8, 24.3], "r²SCAN": [18.1, 23.3, 25.1], "PBEsol": [18.7, 23.8, 25.5], "LDA": [17.6, 22.5, 23.7], "HSE06": [17.8, 22.6, 24.7]}, "mean_optical_permittivity": {"r²SCAN+rVV10": 5.08, "r²SCAN": 5.05, "PBEsol": 5.55, "LDA": 5.58, "HSE06": 4.63}, "Hill_bulk_and_shear_moduli_GPa": {"r²SCAN+rVV10": [186, 76]}, "gap_eV": {"r²SCAN+rVV10": 2.49, "r²SCAN": 2.52, "PBEsol": 2.2, "LDA": 2.17, "HSE06": 3.85}, "lattice_constants_A": {"r²SCAN+rVV10": [5.355, 5.098, 5.145], "r²SCAN": [5.374, 5.113, 5.153], "PBEsol": [5.335, 5.09, 5.145], "LDA": [5.281, 5.048, 5.113], "HSE06": [5.363, 5.105, 5.135]}, "what_explains_them_in_r²SCAN+rVV10": {"angles_deg": [90.0, 90.0, 97.9], "volume_per_cation_site_A3": 34.78, "density_g_per_cm3": 5.507, "by_element": {"V": {"coordination": 4.1, "bond_A": 1.773, "bader_charge_e": 2.33, "mean_born_charge_e": 5.14, "shift_against_O_pm_per_MV_per_cm": 0.58}, "Zr": {"coordination": 6.5, "bond_A": 2.13, "bader_charge_e": 2.68, "mean_born_charge_e": 5.4, "shift_against_O_pm_per_MV_per_cm": 0.65}, "O": {"coordination": 2.9, "bond_A": 2.055, "bader_charge_e": -1.28, "mean_born_charge_e": -2.6}}, "vacancies'_and_guest_anions'_sites": [{"what": "cation vacancy", "bonded_sites": ["O", "O", "O", "O", "O", "O", "O"], "nearest_dopant_A": 3.4}], "effective_polar_frequency_per_cm": 339, "ions'_part_of_the_permittivity_33": {"linear": 17.8, "between fields of ±1 MV/cm": 17.8}}}}, "changes": {"from": "ZrO2, stress-free", "the polar phase's mean static permittivity": {"r²SCAN+rVV10": 5.3, "r²SCAN": 5.1, "PBEsol": 4.7, "LDA": 5.6, "HSE06": 9.1, "methods_agree_on_the_sign": "yes"}, "the polar phase's e33, in C/m²": {"r²SCAN+rVV10": 0.23, "r²SCAN": 0.11, "PBEsol": 0.14, "LDA": 0.02, "HSE06": -0.74, "methods_agree_on_the_sign": "no"}, "the polar phase's d33 with its plane clamped, in pm/V": {"r²SCAN+rVV10": 0.07, "r²SCAN": -0.4, "PBEsol": -0.34, "LDA": -0.58, "HSE06": -3.98, "methods_agree_on_the_sign": "no"}, "the tetragonal phase's mean static permittivity": {"r²SCAN+rVV10": -18.4, "r²SCAN": -25.6, "PBEsol": -19.4, "LDA": -9.7, "HSE06": -21.5, "methods_agree_on_the_sign": "yes"}, "the monoclinic phase's mean static permittivity": {"r²SCAN+rVV10": 1.8, "r²SCAN": 2.1, "PBEsol": 2.1, "LDA": 1.8, "HSE06": 2.5, "methods_agree_on_the_sign": "yes"}}, "r²SCAN+rVV10_structure_of_the_polar_phase": {"cell_A": [[10.625, 0.0, 0.0], [0.0, 10.033, 0.0], [0.0, 0.0, 10.161]], "fractional_positions": {"V": "0.9513 0.0068 0.0012; 0.7875 0.5089 0.7331; 0.4756 0.5059 0.4916; 0.5295 0.2236 0.2288", "Zr": "0.9775 0.9901 0.4969; 0.0182 0.7674 0.7591; 0.0163 0.7656 0.2507; 0.9862 0.4888 0.9954; 0.9947 0.5023 0.4920; 0.0163 0.2543 0.7450; 0.0024 0.2510 0.2529; 0.7618 0.9858 0.7529; 0.7366 0.7659 0.0141; 0.7380 0.7705 0.4895; 0.7656 0.5007 0.2461; 0.7340 0.2691 0.9952; 0.7452 0.2656 0.5124; 0.4878 0.9736 0.9949; 0.4906 0.9970 0.5069; 0.5027 0.7413 0.7400; 0.5207 0.7657 0.2537; 0.4829 0.4839 0.0234; 0.5198 0.2581 0.7556; 0.2640 0.9911 0.7584; 0.2643 0.9885 0.2464; 0.2351 0.7501 0.0041; 0.2354 0.7633 0.5040; 0.2711 0.4920 0.7543; 0.2580 0.4847 0.2586; 0.2346 0.2481 0.9996; 0.2298 0.2488 0.4931", "O": "0.8580 0.8532 0.8741; 0.8832 0.8589 0.6286; 0.8790 0.8432 0.3798; 0.9090 0.8632 0.1042; 0.9327 0.5880 0.8145; 0.8163 0.5920 0.5791; 0.9334 0.5914 0.3185; 0.8219 0.5923 0.0725; 0.8533 0.3657 0.8627; 0.9098 0.3643 0.6136; 0.8525 0.3656 0.3703; 0.8857 0.3485 0.1155; 0.9363 0.0847 0.8312; 0.8230 0.1025 0.5934; 0.9231 0.1085 0.3479; 0.8186 0.0852 0.0461; 0.6105 0.8616 0.8717; 0.6345 0.8894 0.6268; 0.6059 0.8896 0.3854; 0.6311 0.8894 0.1211; 0.6902 0.6184 0.8064; 0.5613 0.6434 0.5665; 0.6853 0.6623 0.3228; 0.5782 0.6454 0.0850; 0.5949 0.3722 0.9030; 0.6839 0.3802 0.6730; 0.6027 0.4276 0.4326; 0.6330 0.3837 0.1469; 0.6772 0.1443 0.8380; 0.5780 0.1635 0.5784; 0.6546 0.2040 0.3268; 0.5696 0.1468 0.0840; 0.3616 0.8514 0.8744; 0.3887 0.8649 0.6265; 0.3643 0.8686 0.3762; 0.3912 0.8490 0.1235; 0.4332 0.5927 0.8469; 0.3249 0.6136 0.5977; 0.4289 0.5990 0.3413; 0.3185 0.5824 0.0889; 0.3575 0.3525 0.8847; 0.4285 0.3958 0.6358; 0.3467 0.3867 0.4088; 0.3958 0.3413 0.1547; 0.4350 0.0882 0.8252; 0.3275 0.1030 0.5800; 0.4337 0.1118 0.3165; 0.3186 0.0817 0.0665; 0.1111 0.8932 0.8897; 0.1382 0.8924 0.6335; 0.1173 0.8997 0.3796; 0.1544 0.8682 0.1410; 0.1772 0.6513 0.8307; 0.0688 0.6616 0.5807; 0.1759 0.6487 0.3406; 0.0715 0.6441 0.0788; 0.1087 0.3857 0.8740; 0.1559 0.3882 0.6248; 0.1028 0.3834 0.3729; 0.1367 0.3752 0.1243; 0.1819 0.1571 0.8248; 0.0736 0.1504 0.5784; 0.1810 0.1579 0.3146; 0.0559 0.1199 0.0733"}}, "notes_on_the_results": {"doubts": ["In HSE06 the polar cell lies 26% of the way from the pure phase to the tetragonal phase, so its piezoelectric constants can be far from an undistorted one's.", "The polar phase's softest strain has a modulus of 49 GPa in r²SCAN+rVV10, 44 GPa in r²SCAN, 46 GPa in PBEsol, 50 GPa in LDA and 28 GPa in HSE06, so the constants d that involve it are uncertain.", "In every method the tetragonal cell has distorted with the cell's own period, and only 41 to 44% of the Hf and Zr that could have eight bonds keep them. That can halve its permittivity."]}, "run_times": ["one phase's search with PET-MAD, and its r²SCAN+rVV10 relaxations in our DFT code, 6 runs (95 atoms): 335 to 1,560 s each on 8 vCPUs (AMD EPYC).", "r²SCAN+rVV10 relaxations and responses to fields and strains, for 3 phases, in our DFT code (95 atoms): 2,858 s on 16 vCPUs (AMD EPYC).", "the phases relaxed again in r²SCAN, in our DFT code, with steps from PET-MAD (95 atoms): 192 s on 8 vCPUs (AMD EPYC).", "r²SCAN relaxations and responses to fields and strains, for 3 phases, in our DFT code (95 atoms): 1,576 s on 16 vCPUs (AMD EPYC).", "the phases relaxed again in PBEsol, in our DFT code, with steps from PET-MAD (95 atoms): 171 s on 8 vCPUs (AMD EPYC).", "PBEsol relaxations and responses to fields and strains, for 3 phases, in our DFT code (95 atoms): 1,148 s on 16 vCPUs (AMD EPYC).", "the phases relaxed again in LDA, in our DFT code, with steps from PET-MAD (95 atoms): 180 s on 8 vCPUs (AMD EPYC).", "LDA relaxations and responses to fields and strains, for 3 phases, in our DFT code (95 atoms): 924 s on 16 vCPUs (AMD EPYC).", "HSE06 relaxations and responses to fields and strains, for 3 phases, in our DFT code (95 atoms): 402 s on one H200."]}